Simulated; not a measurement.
{"formula": "RhIn", "space_group": "Pm-3m", "property": "electron–phonon coupling and superconductivity", "method": {"name": "An attempt at harmonic phonons and their coupling to the electrons by linear response in r²SCAN, without spin–orbit coupling, and then at the isotropic Eliashberg equations, with an assumed μ* of 0.13, the conventional value (arXiv:cond-mat/9604124), which we take at the phonons' root mean square energy", "program": "dft", "known_error": "In our tests on 39 superconductors it gave 0.3 to 5.5 times the measured transition temperature, and typically 1.3 times, on 20 its λ was typically 1.5 times the value inferred from experiment, and a few metals that hardly superconduct, or don't, got transitions of up to 12 K. Those runs had passed the checks that this one failed."}, "notes": ["The DFT code relaxed the crystal again in r²SCAN, where its volume is the same. Linear response gave its harmonic phonons and their coupling to the electrons, on a mesh that stands for a supercell 16 Å wide. The electrons' smearing of 0.4 eV, with which the phonons were calculated, can hide a weak charge-density wave."], "caution": "Some of these results are doubtful; see the notes after them.", "structure": {"cell": {"a": 3.204}, "sites": [["Rh", "1a", 0, 0, 0], ["In", "1b", 0.5, 0.5, 0.5]], "relaxed_in": "r²SCAN", "starting_structure": "a measured one from the Crystallography Open Database"}, "values": {"electron_phonon_coupling_lambda": null, "superconducting_temperature_K": null}, "ground_state": {"method": "r²SCAN", "program": "dft", "energy_above_hull_meV_per_atom": 0, "magnetic_order": "none"}, "notes_on_the_results": {"notes": ["No value is given. Its Fermi surface has features that are too fine for the mesh.", "The run's numbers follow all the same. They may be far off.", "Coupling: λ = 0.61, with 0.91 states per eV per atom at r²SCAN's Fermi level. The phonons that couple have a logarithmic mean of 2.3 meV and a root mean square of 11.1 meV, so λ⟨ω²⟩ = 76 meV². That product goes inversely as the mass of the atoms that move, so it compares the strength of scattering only between crystals of like masses. The highest phonon is 25.7 meV.", "Phonons under 6.7 meV give half of λ. By wavevector, the 2% of the zone that couples most strongly gives half. The three lowest of the 6 branches give 89%. By the atoms that move, Rh gives 0.33 and In gives 0.28.", "Transition: the isotropic Eliashberg equations give 0.22 K with an assumed repulsion of μ* = 0.13 at the phonons' root mean square energy, 0.42 K with 0.10 and 0.11 K with 0.16. McMillan's formula gives 0.47 K, and Allen and Dynes's 0.48 K.", "The anisotropic equations, which let the gap vary over the Fermi surface as it can in a clean crystal, and follow the density of states away from the Fermi level, give 0.43 K. At a quarter of that temperature, the middle 90% of the states at the Fermi level have gaps of 0.019 to 0.092 meV, a spread of 120% of their mean. With a transition under 1 K, that spread is unsure, and isn't among the values.", "The coupling makes the electrons 1 + λ = 1.61 times as heavy, and with that their heat capacity over the temperature is γ = 6.90 mJ/(mol K²) per formula unit. The bands alone give a plasma energy of E = 5.1 eV and a Fermi speed of v = 0.42 × 10⁶ m/s, in the mean over directions. Without defects, the London penetration depth is then ħc√(1 + λ)/E = 49 nm. Mitrović's fit gives a superconducting gap of Δ = 0.0341 meV for the isotropic transition, and so a coherence length of ħv/(πΔ(1 + λ)) = 1610 nm.", "With an eighth of the points on the mesh for the Fermi surface, λ comes out 18% higher, and the transition 0.4 K higher. That is usually mostly the coarser mesh's own error, and no error bar. The density of states on the mesh for the Fermi surface is 12% above the converged one, so λ is probably about as much too high. A narrower mesh of phonons, which stands for a supercell 14 Å wide, gave λ = 0.50. The phonons were calculated directly at only some of the wavevectors that would double the primitive cell, so an instability there could be missed. They are only interpolated at q = (0.5, 0, 0) and q = (0.5, 0.5, 0) in the reciprocal axes of the cell that is given. Correcting the interpolated phonons on a finer mesh of k-points moves λ by 20%, so it is rougher than usual.", "The Fermi level lies on a narrow peak, where the density of states is 68% above its mean over about 0.2 eV either way. The smeared phonons don't feel that peak, and scattering would wash it out, so λ may be too high. Spin fluctuations are left out, and if they are strong here they would lower the transition, or remove it."]}, "run_times": {"this_property": ["r²SCAN single point (2 atoms, 256 k-points): 3 s on 4 vCPUs (AMD EPYC).", "r²SCAN relaxation, 2 runs (2 atoms, 2 steps): 8 s (2,916 k-points) and 10 s (6,912 k-points) on 4 vCPUs (AMD EPYC).", "r²SCAN DFPT electron–phonon coupling with its ground state, Boltzmann resistivity and Eliashberg equations, 2 runs (2 atoms): 7.4 min (1,458 k-points, 54-point q-mesh, 35,152-point fine k- and q-mesh) and 36 min (15×15×15 k-mesh, 5×5×5 q-mesh, 42×42×42 fine k- and q-mesh) on 16 vCPUs (AMD EPYC).", "Together these used 12 vCPU-hours."]}}